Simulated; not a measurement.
{"formula": "Ba3InNb2O9", "space_group": "P-3m1", "property": "orbital make-up of the electronic states", "method": {"name": "r²SCAN, with Löwdin's projections of the states", "program": "our DFT code", "known_error": "In our tests on 61 crystals, our DFT code and VASP agreed within 0.05 eV on a centre and 1 point on a share nine times in ten, but another choice of orbitals often changes a share by 10 to 60% of itself, and typically moves a centre by 0.1 eV, or by 0.3 for an early metal's d and 0.7 for a metal's p."}, "notes": ["Our DFT code projects the states on free atoms' orbitals, made orthogonal by Löwdin's method, and our own script averages over energy, so counts and shares are approximate.", "A shell's centre is the mean energy of the middle 80% of its filled states, over all its element's atoms, and its marks are the means around their 10% and 90% points. Its count includes its share of the bonds, so a formally empty shell has one too.", "What a shell has below the lowest energy that is counted, as in the 2s bands of N, O and F, is left out, so its count can be short.", "Energies are from the Fermi level, and states are counted down to −12 eV, or −17 for Ba 5p and In 5s. A shell may have gaps between its marks, so its centre is a mean and needn't be a level. Weight in a distant band can pull a mark far out, and the centre too.", "Densities of states are of both spins, and are converged to about 5%, except beside narrow peaks and in dips. Those at the Fermi level are averaged over about 0.1 eV, so beside a steep edge they take in its tail.", "The rest of the states lies in shells that aren't named, such as most elements' outer s, or in no orbital, as between the atoms. Most metals' empty p shells aren't projected on, so their neighbours' counts and shares take in part of that weight.", "The empty d shell of Ba is projected on for the shares, and not for the counts.", "The d shell of Ba is wide enough to take in part of the neighbours' states, so its weight at the Fermi level can be too high.", "These states are calculated without spin–orbit coupling, which would split Ba 5p and In 5p.", "The remaining notes are on the crystal's structure and ground state.", "Without a U, r²SCAN can turn an insulating oxide or halide with moments into a metal.", "r²SCAN can give a metal moments that are too large, or that the real one lacks, and can choose the wrong order."], "caution": "The crystal's structure or ground state is in some doubt; see the notes after the results.", "values": {"filled_shells": {"Ba 5p": {"electrons_per_atom": 5.9, "centre_eV": -13.89, "lower_mark_eV": -14.1, "upper_mark_eV": -12.7}, "In 5s": {"electrons_per_atom": 0.5, "centre_eV": -8.69, "lower_mark_eV": -8.9, "upper_mark_eV": -7.2}, "In 5p": {"electrons_per_atom": 0.7, "centre_eV": -6.64, "lower_mark_eV": -7.7, "upper_mark_eV": -4.7}, "Nb 4d": {"electrons_per_atom": 2.7, "centre_eV": -6.11, "lower_mark_eV": -7.8, "upper_mark_eV": -1.2}, "O 2p": {"electrons_per_atom": 5.0, "centre_eV": -5.26, "lower_mark_eV": -7.3, "upper_mark_eV": -3.9}}, "states_at_the_fermi_level_per_eV_per_atom": 0.19, "mean_states_per_eV_per_atom_in_ranges_from_the_fermi_level": {"−1.5 to 0 eV": 0.044, "−0.3 to 0 eV": 0.22, "0 to 0.3 eV": 0.18, "0 to 1.5 eV": 0.36}, "shares_at_the_fermi_level_percent": {"Nb 4d": 74, "O 2p": 17, "Ba 5d": 5, "the rest": 3}, "states_at_the_fermi_level_per_eV_per_atom_of_its_element": {"Ba 5d": 0.05, "In 5s": 0.001, "In 5p": 0.012, "Nb 4d": 1.07, "O 2p": 0.055}}, "structure": {"cell": {"a": 5.853, "c": 7.169}, "sites": [["Ba", "1a", 0, 0, 0], ["Ba", "2d", "1/3", "2/3", 0.3374], ["In", "1b", 0, 0, 0.5], ["Nb", "2d", "1/3", "2/3", 0.8354], ["O", "3e", 0.5, 0, 0], ["O", "6i", 0.1725, 0.8275, 0.6761]], "relaxed_in": "r²SCAN", "starting_structure": "a calculated one from the Alexandria database"}, "ground_state": {"method": "r²SCAN", "program": "our DFT code", "energy_above_hull_meV_per_atom": 50, "magnetic_order": "antiferromagnetic", "kind_of_order_is_decided_in_this_method": false}, "notes_on_the_results": {"notes": ["Within 1.5 eV of the Fermi level the density of states, per eV and atom and averaged over about 0.1 eV, is highest (0.76) at +1.30 eV. It stays above half of that from +1.12 to +1.43 eV. Unaveraged, it is under 0.002, as in a gap or a very light band, from about −3.53 to −0.33 eV.", "The remaining notes are on the crystal's structure and ground state.", "The magnetic order is undecided, since the lowest states are too close to rank with confidence.", "The Nb ions lie on a symmetry axis and, by a rough count from the net moment, may have their d level partly filled, and no run started from a Jahn–Teller distortion that alternates from ion to ion. So r²SCAN could have missed a gap that needs such a distortion, or an order of the orbitals or charges.", "The ground state's Fermi level lies about 0.3 eV above a gap of about 3.2 eV, with 2 electrons between them for every 30 atoms."]}, "run_times": {"this_property": ["Our DFT code, r²SCAN single point with density of states, 2 runs (30 atoms, 147 k-points, 845-point k-mesh for the density of states, spin-polarised): 49 to 67 s each on 16 vCPUs (AMD EPYC).", "Of these, the runs added for the analysis of the shells (methods run: r²SCAN) used 18 vCPU-minutes.", "Of these, the runs added for the analysis of the Fermi level (methods run: r²SCAN) used 13 vCPU-minutes.", "A calculation may also rest on runs that weren't added for it."]}}